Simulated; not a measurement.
{"reaction": "V(SH)4 → V(SH)3 + SH", "what": "Loss of SH from tetrakis(sulfanyl)vanadium as a radical, in the gas", "ligands": {"SH": "sulfanyl"}, "about": "Each species is calculated as one uncharged molecule in vacuum, in its lowest form found, whatever its form in a real solid, liquid or vapour. Molecules are chosen to fill series, and some have never been made.", "series": ["Loss of SH from M(SH)4 as a radical, in the gas", "Loss of X from VX4 as a radical, in the gas"], "method": {"program": "The DFT code, in Gaussian basis sets, with all electrons and scalar relativity (X2C).", "structures": "Shapes, conformers and spins were searched with the learned potential OrbMol-v2. The lowest few of each spin were then relaxed in PBE0-D3(BJ), which also gave the harmonic vibrations. That used x2c-TZVPPall on C and H, and the energies' basis on other atoms.", "energies": "Single points on those structures, each with a search for lower electronic states, in x2c-TZVPPall (quadruple zeta from K on) with added diffuse functions, and with no counterpoise correction. Open shells are unrestricted, and so is a singlet where that lowers it. Each species has the spin that is lowest in ωB97M-V, which is the main method. ωB97M(2) is a double hybrid. Its second-order term can fail badly for a partly filled d shell, above all in the first row.", "CCSD(T)": "On restricted Hartree–Fock orbitals, in x2c-TZVPPall, plus MP2's change on going to x2c-QZVPPall with added diffuse functions. Hf to Hg instead have cc-pwCVTZ-PP and cc-pwCVQZ-PP, with core potentials. The valence is correlated, with any shells just under it, and the rest is frozen. It isn't extrapolated to a complete basis.", "thermal_terms": "An ideal gas at 1 bar, of rigid rotors with PBE0-D3(BJ)'s unscaled harmonic vibrations. The entropy of modes under about 100 cm⁻¹ is damped by Grimme's formula. Only one conformer counts, so entropies and free energies of floppy molecules are rough. All the methods share these terms, and the spin–orbit shift.", "charges_and_bond_orders": "Intrinsic charges and spin populations come from the DFT code's own form of intrinsic atomic orbitals, and bond orders are Wiberg–Mayer indices in similar orbitals.", "spin_orbit_coupling": "Only degenerate radicals' first-order lowering is counted, from their PBE0 orbitals, or for a free atom from the DFT code's built-in PBE atom."}, "check_against_measurements": "This reaction counts as unchecked, as the check had too few cases like it. On 30 measured transition metals' bond enthalpies (nearly all to F, Cl or methyl, and none of them to Zr or Hf), ωB97M-V is off by a mean of 18 kJ/mol (4.8%), and passes the marks that were set beforehand.", "check_of_the_search": "Of 139 random reactions that were searched again, with 2.5 times the effort and other random starts, 0 of 263 species and 2 of 32 saddles came out over 4 kJ/mol lower. The largest fall in a barrier was 41 kJ/mol (13%). The reaction enthalpies moved by a mean of 0.1 kJ/mol (0.04%). That leaves out 1 whose repeat hadn't ended.", "doubts": ["Some of these results are doubtful; see the notes after them."], "products_less_reactants": {"enthalpy_at_298_K_kJ_per_mol": {"ωB97M-V": 232.4, "PBE0-D3(BJ)": 251.5, "r²SCAN-D4": 282.7, "ωB97M(2)": 288.5, "CCSD(T)": 267.1}, "agreement": "The 5 values agree on its sign. They span 56 kJ/mol, or 24% of ωB97M-V's.", "its_parts_kJ_per_mol": {"ωB97M-V electronic energy": 241.4, "spin–orbit shift": -2.3, "PBE0-D3(BJ) zero-point energy": -11.3, "heating to 298 K": 4.6}, "PBE0-D3(BJ)_entropy_at_298_K_J_per_mol_K": 171, "ωB97M-V_Gibbs_energy_at_1_bar_kJ_per_mol": {"298 K": 181, "500 K": 147, "700 K": 114}, "D3(BJ)_dispersion's_part_of_PBE0's_value_kJ_per_mol": 13.3}, "the_broken_bond_in_PBE0-D3(BJ)": {"ligand": "SH", "distances_Å": {"V–S": 2.211}, "bond_order": 1.09, "relaxed_force_constant_N_per_m": 214, "ligand's_intrinsic_charge_e": -0.24, "ligand's_Bader_charge_e": -0.41, "electronic_energy_to_part_the_unrelaxed_fragments_kJ_per_mol": 274, "their_relaxation_afterwards_kJ_per_mol": {"the rest": -14, "the ligand": 0}}, "ceilings_on_the_rate": {"method": "A rough ceiling, as no path was searched: the equilibrium constant, times the rate at which the two products would rejoin if every collision of hard spheres 5 Å across did so, and at most kT/h. A barrier to rejoining, a change of spin or the need to line up makes the real rate lower, perhaps by powers of ten. It's the forward rate alone, in the high-pressure limit, so a small molecule at a reactor's pressure can be far slower, and a surface far faster. The rates aren't checked against measurements, and an error of 10 kJ/mol changes one 8-fold at 300 °C. The methods share their entropies, whose error can be tenfold too, and isn't in the spread.", "200 °C": {"log10_of_the_rate_per_s": {"ωB97M-V": -6.9, "PBE0-D3(BJ)": -9.0, "r²SCAN-D4": -12.4, "ωB97M(2)": -13.1, "CCSD(T)": -10.7}, "spread_across_methods_in_powers_of_ten": 6.2, "in_ωB97M-V": {"set_by": "the products' parting", "ΔH_kJ_per_mol": 232, "log10_of_the_prefactor_of_exp(−ΔH/RT)_per_s": 18.7}}, "300 °C": {"log10_of_the_rate_per_s": {"ωB97M-V": -2.5, "PBE0-D3(BJ)": -4.2, "r²SCAN-D4": -7.1, "ωB97M(2)": -7.6, "CCSD(T)": -5.6}, "spread_across_methods_in_powers_of_ten": 5.1, "in_ωB97M-V": {"set_by": "the products' parting", "ΔH_kJ_per_mol": 231, "log10_of_the_prefactor_of_exp(−ΔH/RT)_per_s": 18.6}}, "400 °C": {"log10_of_the_rate_per_s": {"ωB97M-V": 0.6, "PBE0-D3(BJ)": -0.9, "r²SCAN-D4": -3.3, "ωB97M(2)": -3.7, "CCSD(T)": -2.1}, "spread_across_methods_in_powers_of_ten": 4.4, "in_ωB97M-V": {"set_by": "the products' parting", "ΔH_kJ_per_mol": 230, "log10_of_the_prefactor_of_exp(−ΔH/RT)_per_s": 18.5}}}, "species": [{"species": "V(SH)4", "name": "tetrakis(sulfanyl)vanadium", "formula": "H4S4V", "spin": "doublet", "⟨S²⟩_in_ωB97M-V": 0.779, "starts_relaxed": {"by the learned potential": 44, "by DFT, until clearly higher": 3}, "in_PBE0-D3(BJ)": {"bonds_to_the_centre": [{"ligand": "SH", "count": 4, "distances_Å": {"V–S": 2.211}, "bond_order": 1.09, "relaxed_force_constant_N_per_m": 214, "ligand's_intrinsic_charge_e": -0.24}], "angles_degrees": {"S–V–S": [108, 113]}, "centre's_charge_e": {"intrinsic": 0.96, "Bader": 1.63}, "centre's_intrinsic_spin_population": 1.25, "dipole_moment_D": 0.01, "highest_filled_level_eV": -7.66, "orbital_gap_eV": 4.11, "zero_point_energy_kJ_per_mol": 97.0, "entropy_at_298_K_J_per_mol_K": 413, "strongest_harmonic_infrared_bands_[cm⁻¹,km/mol]": [[275, 53], [435, 146], [461, 53], [560, 38], [2674, 23]], "atoms_Å": "V 0.000 0.000 0.000; S -1.794 0.947 0.879; H -2.607 0.656 -0.156; S 1.740 0.568 1.241; H 1.443 1.882 1.278; S -0.128 -2.207 -0.024; H 0.021 -2.354 1.307; S 0.177 0.691 -2.093; H 1.144 -0.183 -2.435"}}, {"species": "V(SH)3", "name": "tris(sulfanyl)vanadium", "formula": "H3S3V", "spin": "triplet", "⟨S²⟩_in_ωB97M-V": 2.039, "spins_tried": ["singlet", "triplet"], "electronic_energies_of_other_low_spins_over_this_one_kJ_per_mol": {"broken-symmetry singlet (a mixture of spins, with ⟨S²⟩ = 0.99 in ωB97M-V)": {"ωB97M-V": 44.6, "PBE0-D3(BJ)": 42.9, "r²SCAN-D4": 40.1, "ωB97M(2)": 42.1}}, "starts_relaxed": {"by the learned potential": 66, "by DFT, until clearly higher": 13}, "in_PBE0-D3(BJ)": {"bonds_to_the_centre": [{"ligand": "SH", "count": 3, "distances_Å": {"V–S": 2.24}, "bond_order": 0.98, "relaxed_force_constant_N_per_m": 193, "ligand's_intrinsic_charge_e": -0.35}], "angles_degrees": {"S–V–S": [116, 117, 119]}, "centre's_charge_e": {"intrinsic": 1.01, "Bader": 1.47}, "centre's_intrinsic_spin_population": 2.28, "dipole_moment_D": 1.34, "highest_filled_level_eV": -7.41, "orbital_gap_eV": 4.21, "zero_point_energy_kJ_per_mol": 69.6, "entropy_at_298_K_J_per_mol_K": 389, "strongest_harmonic_infrared_bands_[cm⁻¹,km/mol]": [[236, 14], [269, 26], [418, 66], [454, 69], [480, 40]], "atoms_Å": "V 0.000 0.000 0.000; S -1.218 1.769 0.634; H -0.526 2.071 1.748; S -0.184 -1.863 1.225; H -1.469 -1.588 1.530; S 1.996 0.347 -0.938; H 1.472 0.990 -2.002"}}, {"species": "SH", "name": "sulfanyl radical", "formula": "HS", "smiles": "[SH]", "spin": "doublet", "⟨S²⟩_in_ωB97M-V": 0.753}], "notes_on_the_results": {"doubts": ["ωB97M-V's reaction energy is 35 kJ/mol below CCSD(T)'s 276 (both electronic), so the main value is unsure.", "CCSD(T) is unsure for V(SH)3, whose T1 diagnostic is 0.060."]}, "run_times": ["search over shapes, conformers and spins, with the learned potential OrbMol-v2, 3 runs (2 to 9 atoms): 11 to 94 s each on 4 vCPUs (AMD EPYC).", "PBE0-D3(BJ) relaxations and vibrations, in the DFT code, 3 runs (2 to 9 atoms): 5 to 3,140 s each on 4 vCPUs (AMD EPYC).", "single points in four functionals, with PBE0's charges and bond orders, in the DFT code, 4 runs (2 to 9 atoms): 8 to 276 s each on 4 vCPUs (AMD EPYC).", "CCSD(T) in a triple-zeta basis, and MP2 in a quadruple-zeta one, in the DFT code (9 atoms): 849 s on 16 vCPUs (Intel Xeon).", "CCSD(T) in a triple-zeta basis, and MP2 in a quadruple-zeta one, in the DFT code (7 atoms): 551 s on 8 vCPUs (AMD EPYC).", "CCSD(T) in a triple-zeta basis, and MP2 in a quadruple-zeta one, in the DFT code (2 atoms): 4 s on 4 vCPUs (AMD EPYC).", "PBE0-D3(BJ) single points of the two unrelaxed fragments, in the DFT code (7 atoms): 15 s on 4 vCPUs (AMD EPYC)."]}